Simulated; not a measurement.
{"formula": "Pd7Pt2", "space_group": "P-31m", "property": "electric field gradients and quadrupole couplings", "method": {"name": "r²SCAN", "program": "dft", "known_error": "In our tests on 74 crystals, none a known magnet or with a U, 83 quadrupole couplings lay typically 10% from the measured ones, but small ones can be far off, and in four salts with nearly degenerate d orbitals Fe's Mössbauer splittings were mostly 1.6 to 3 times too large."}, "notes": ["Spin–orbit coupling is left out, which can move the gradients at and beside Pt. In our tests it moved some heavy elements' by next to nothing, and Bi's in Bi₂Se₃ by over half.", "The gradients are those of the magnetic state, whose order, uneven filling of the orbitals or slight distortion can give a site a gradient or an asymmetry that the structure's symmetry forbids.", "The remaining notes are on the crystal's structure and ground state.", "The magnetic orders were compared without spin–orbit coupling, which is strong on Pt, and can change which is lowest."], "caution": "Some of these results are doubtful; see the notes after them.", "structure": {"cell": {"a": 4.792, "c": 6.803}, "sites": [["Pd", "1a", 0, 0, 0], ["Pd", "6k", 0.3338, 0, 0.3342], ["Pt", "2c", "1/3", "2/3", 0]], "relaxed_in": "r²SCAN", "starting_structure": "a calculated one from the Alexandria database"}, "values": {"sites": null}, "ground_state": {"method": "r²SCAN", "program": "dft", "energy_above_hull_meV_per_atom": 7, "magnetic_order": "ferromagnetic"}, "notes_on_the_results": {"notes": ["The gradients are for atoms at rest. Vzz is the tensor's principal value of largest size, in 10²¹ V/m², and η its asymmetry. A site's number counts its element's sites in the structure's order. None is given as a value, since a gradient at Pt didn't settle.", "The gradient at Pt didn't settle, since its Vzz of about +0.27 changes by 0.23 on a coarser mesh of k-points.", "Vzz at other sites: Pd1 −1.04, Pd2 −0.38.", "At another element's site that isn't called unsure, a coarser mesh of k-points may change the gradient by up to a quarter, or by 0.04 × 10²¹ V/m² where it is small.", "The remaining notes are on the crystal's structure and ground state.", "DFT often gives a metal weak moments that the real one lacks, so this one's may not be real.", "Spin–orbit coupling takes the ground state's largest spin moment from 0.42 to 0.24 μB."]}, "run_times": {"this_property": ["r²SCAN single point with electric field gradients, 2 runs (9 atoms, spin-polarised, 800 eV cutoff): 76 s (1,690 k-points) and 2.7 min (3,072 k-points) on 16 vCPUs (AMD EPYC)."]}}